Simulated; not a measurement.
{"formula": "EuSc(BO3)2", "space_group": "R-3", "property": "Bader charges", "method": {"name": "r²SCAN, with Bader's analysis of the density", "program": "our DFT code", "known_error": "In our tests on over 100 crystals, our DFT code's and VASP's mean charges of an element differed by 0.01 e in the median, and by about 0.3 e at most, in perchlorates, where our DFT code's match a calculation with all the electrons."}, "notes": ["A Bader charge is not an oxidation state: in a salt it's usually smaller, and in an alloy it also counts how the atoms share the space.", "Our own script averages the atoms' charges, and gives any maximum of the density on a bond between two like atoms of a non-metal or metalloid to those atoms.", "The remaining notes are on the crystal's structure and ground state.", "r²SCAN puts Eu's filled 4f levels too high, which narrows the gap of a compound of divalent Eu or closes it, and its volume can be 5% too small. It also binds trivalent Eu too weakly, by about 0.6 eV for each Eu atom beyond its usual error, in our test against measurement.", "Beside the open 4f shell of trivalent Ce, Eu or Yb, the gap in r²SCAN usually opens at the 4f levels, and was 4 to 8 times too narrow in our tests on five oxides.", "r²SCAN can choose the wrong magnetic order, or give one to a crystal that really has none."], "caution": "The crystal's structure or ground state is in some doubt; see the notes after the results.", "structure": {"cell": {"a": 4.906, "c": 16.209}, "sites": [["Eu", "3a", 0, 0, 0], ["Sc", "3b", 0, 0, 0.5], ["B", "6c", 0, 0, 0.2434], ["O", "18f", 0.0278, 0.2933, 0.2449]], "relaxed_in": "r²SCAN", "starting_structure": "a calculated one, made by putting other elements into a structure from the Materials Project or the Crystallography Open Database and relaxing it with the learned potential PET-OMat"}, "values": {"mean_charges_e": {"Eu": 2.2, "Sc": 2.19, "B": 2.41, "O": -1.54}, "mean_basin_volumes_Å3": {"Eu": 15.3, "Sc": 8.3, "B": 1.6, "O": 14.3}}, "ground_state": {"method": "r²SCAN", "program": "our DFT code", "energy_above_hull_meV_per_atom": 22, "magnetic_order": "ferromagnetic", "kind_of_order_is_decided_in_this_method": false}, "notes_on_the_results": {"notes": ["The remaining notes are on the crystal's structure and ground state.", "Its Eu has a moment of about 6 μB, which marks it as trivalent, or nearly so. The real trivalent ion has no moment in its ground state, since its orbital moment, which is left out here, cancels its spin. r²SCAN also puts its one empty majority-spin 4f level at or just above the Fermi level, which closes any real gap or makes it far too narrow.", "The magnetic order is undecided, since the lowest states are too close to rank with confidence.", "A distortion to a lower symmetry strains the crystal by up to 0.9% and shifts atoms by up to 0.02 Å, which is averaged out in the structure that is given."]}, "run_times": {"this_property": ["Our DFT code, r²SCAN single point with Bader charges (10 atoms, 360 k-points, spin-polarised): 71 s on 16 vCPUs (Intel Xeon)."]}}